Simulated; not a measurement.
{"formula": "YZnSbO", "space_group": "P4/nmm", "property": "large polarons", "method": {"name": "r²SCAN, by Fröhlich's model and Feynman's solution of it, from the band masses, the Born charges and the vibrations at Γ", "program": "dft", "known_error": "In our tests on six simple semiconductors and halides, the electrons' coupling lay within 20% of the value that follows from measurements in five (listed by Devreese, arXiv:cond-mat/0004497) and was half of it in CuCl (whose measured phonon we took from memory), and holes, edges of d or f bands and compounds of Pb, Bi or Po weren't tested."}, "notes": ["Spin–orbit coupling is left out. Where an edge is made of the levels of Sb, other than s levels, it can change that carrier's mass severalfold, and the other values change with the mass.", "Masses are in electron masses, at the polar phonons' energy from each band edge, and α is the Fröhlich coupling. The model leaves out short-range forces, which can trap a carrier whatever its α.", "Here k is in the reciprocal vectors of the cell that is given.", "The remaining notes are on the crystal's structure and ground state.", "With spin–orbit coupling a gap in r²SCAN is usually too narrow, so it needn't be nearer the real one than the gap without."], "caution": "Some of these results are doubtful; see the notes after them.", "values": {"electron_frohlich_coupling": 1.22, "electron_polaron_binding_meV": 39, "electron_polaron_mass_m_e": 1.1, "hole_frohlich_coupling": 0.924, "hole_polaron_binding_meV": 30, "hole_polaron_mass_m_e": 0.41, "mean_longitudinal_polar_phonon_meV": 31}, "structure": {"origin_choice": 2, "cell": {"a": 4.068, "c": 9.431}, "sites": [["Y", "2c", 0.25, 0.25, 0.3916], ["Zn", "2a", 0.75, 0.25, 0], ["Sb", "2c", 0.25, 0.25, 0.8122], ["O", "2b", 0.75, 0.25, 0.5]], "relaxed_in": "r²SCAN", "starting_structure": "a calculated one from the Alexandria database"}, "ground_state": {"method": "r²SCAN", "program": "dft", "energy_above_hull_meV_per_atom": 13, "magnetic_order": "none"}, "notes_on_the_results": {"notes": ["ε∞ is 10.59 and ε₀ is 26.7, and 1/ε∞ − 1/ε₀, as a mean over directions, is 0.0576. The longitudinal polar modes that screen most lie between 12 and 62 meV. One mean stands for them only roughly.", "Electrons, at M: the conductivity mass is 0.90, and α uses ⟨√m⟩² = 0.91, over 2 bands. Summed over the polar modes, α is 1.22, and with a mean phonon of 32 meV the length √(ħ/2mω) is 11.5 Å. The polaron is bound by 39.1 meV, and its mass is 1.1.", "Holes, at a point near k = (0.27, 0, 0): the conductivity mass is 0.32, and α uses ⟨√m⟩² = 0.51. Summed over the polar modes, α is 0.92, and with a mean phonon of 32 meV the length √(ħ/2mω) is 15.2 Å. The polaron is bound by 30.0 meV, and its mass is 0.41. With the band's anisotropy, the coupling is taken to add to the polaron's mass as α = 1.41 would in a round band. By direction and band, the masses run from about 0.12 to 1.8 or more, so one mass stands for them only roughly.", "With so narrow a calculated gap, ε∞ and a light band's mass can be far off, and the polarons' values with them.", "The remaining notes are on the crystal's structure and ground state.", "In r²SCAN, a gap as narrow as this crystal's is often half the real one, or less."]}, "run_times": {"this_property": ["r²SCAN DFPT Γ-point phonons, permittivity and Born charges with their ground state (8 atoms, 144 k-points, 784-point k-mesh for the density and further k-points of its own for the field's response): 71 s on 16 vCPUs (Intel Xeon).", "r²SCAN single point with band energies, 3 runs (8 atoms, 144 k-points): from 5 s (bands at 1 k-point) to 15 s (bands at 49 k-points) on 4 vCPUs, summing to 30 s.", "Together these used 21 vCPU-minutes."]}}